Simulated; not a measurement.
{"material": "amorphous Si₈₉Ca₁₁ oxynitride with 27% N", "family": "silicate glasses and oxynitrides", "design": {"base": "Si", "second": "Ca", "second_percent": 11, "third": null, "third_percent": 0, "fourth": null, "fourth_percent": 0, "nitrogen": 27}, "nominal_atomic_percent": {"Ca": 4.13, "N": 16.87, "O": 45.61, "Si": 33.39}, "method": "One cell of this glass, which learned potentials quenched from the melt and DFT then relaxed. One cell's values scatter about the glass's. Springs kept the hot anions from pairing. So fast a quench leaves more disorder than a real glass has, and the composition may really crystallise or unmix. VASP then calculated the cells in r²SCAN+rVV10 at one k-point, without spin. A cell counts as relaxed if no force is over 0.15 eV/Å. A learned potential proposes how the ions follow a strain or a field, and directions in which it slides are pinned. That can leave one cell's modulus a fifth too high. The moduli are Voigt's averages, an upper bound. Neighbours are counted within 1.32 times the cation's usual distance to its three nearest anions, and their means are over the cations. The mean bond length averages each kind of bond's median. The formation energy is from the elements' crystals and molecules, whose runs had their own cutoff and k-meshes, with no correction. The electrons' responses are plain r²SCAN's. The spectrum is of independent electrons on a finer mesh, with the empty bands raised by HSE06's shift. Tauc's line is fitted where α is 30,000 to 200,000 per cm, and no gap is given where it ends well below the cells' lowest transitions. The index is at 633 nm, from ε∞ in a finite field, with that spectrum's dispersion.", "check_against_measurements": {"summary": "Against measurements on dense films and bulk glasses of oxides and oxynitrides, this method's mean error, and its root-mean-square error in a change, were: density 1% low and 5% (45 cases); Young's modulus 18% low and 21% (29 cases); index 1% high and 3% (34 cases); dielectric constant κ 3% low and 37% (76 cases); Tauc gap 13% low and 23% (31 cases, and 1 with no value). Over amorphous materials of all sorts, they were 1% high and 2% for 50 bond lengths, and 1% high and 13% for 53 coordination numbers. No formation energy or thermal conductivity was compared.", "properties": {"density": {"bar": "met", "least_change_taken_as_resolved": "12%"}, "Young's modulus": {"bar": "missed, with an error in a change of 21% (23% among films), against a bar of 11% and 64% for predicting no change", "least_change_taken_as_resolved": "26%"}, "refractive index": {"bar": "missed, with an error in a change of 4.1% among films, against a bar of 3.5% and 19% for predicting no change", "least_change_taken_as_resolved": "7%"}, "dielectric constant κ": {"bar": "missed, with an error in a change of 37% (45% among films), against a bar of 15% and 90% for predicting no change", "least_change_taken_as_resolved": "45%"}, "Tauc gap": {"bar": "missed, with an error in a change of 23%, against a bar of 9% and 39% for predicting no change", "least_change_taken_as_resolved": "26%"}, "mean bond length": {"bar": "missed, with an error in a change of 2.7% among films, against a bar of 2% and 22% for predicting no change", "least_change_taken_as_resolved": "4%"}, "mean coordination number": {"bar": "missed, with an error in a change of 13% (15% among films), against a bar of 10% and 69% for predicting no change", "least_change_taken_as_resolved": "17%"}}}, "atoms_in_the_cell": {"Ca": 4, "N": 16, "O": 44, "Si": 32}, "density_g_per_cm3": 2.742, "youngs_modulus_gpa": 120.105, "mean_coordination": 4.361, "mean_bond_length_angstrom": 1.824, "formation_energy_ev_per_atom": -2.438, "static_dielectric_constant": 6.529, "refractive_index": 1.683, "tauc_gap_ev": 5.739, "bulk_modulus_gpa": 84.78, "shear_modulus_gpa": 47.514, "electronic_dielectric_constant": 2.783, "hse06_gap_between_levels_at_gamma_ev": 4.797, "failures": [], "structure_from_the_learned_potential": {"cubic_cell_side_angstrom": 10.663, "positions_angstrom": {"Ca": [[1.463, 7.148, 3.246], [7.74, 5.522, 3.391], [2.416, 1.276, 3.657], [7.83, 9.78, 8.316]], "N": [[8.654, 0.993, 6.12], [9.687, 0.841, 8.603], [3.811, 9.807, 0.163], [7.102, 9.983, 2.181], [7.557, 7.795, 3.908], [2.616, 9.307, 3.204], [8.188, 2.174, 0.059], [5.671, 4.645, 3.89], [9.721, 6.442, 7.245], [5.509, 5.838, 10.066], [1.817, 2.652, 8.14], [10.034, 6.859, 4.315], [6.476, 1.434, 4.084], [6.532, 2.98, 5.957], [0.737, 0.452, 6.544], [7.161, 4.634, 1.261]], "O": [[4.45, 9.867, 8.204], [9.481, 0.751, 2.216], [9.083, 10.268, 0.106], [8.631, 4.724, 5.532], [7.108, 5.442, 7.469], [8.801, 3.133, 2.74], [10.378, 2.891, 6.675], [5.755, 3.163, 10.142], [1.56, 10.539, 9.293], [5.094, 8.475, 3.393], [0.694, 2.805, 2.299], [6.163, 0.452, 9.79], [9.711, 9.54, 4.817], [10.61, 1.424, 4.292], [1.716, 7.244, 7.177], [7.561, 8.081, 7.174], [1.594, 4.335, 0.121], [4.136, 1.616, 7.226], [4.36, 6.658, 7.63], [10.559, 8.926, 8.102], [6.078, 1.75, 1.503], [6.091, 8.579, 9.747], [3.371, 7.604, 5.216], [2.006, 2.784, 5.355], [8.192, 3.122, 7.861], [9.556, 8.787, 2.374], [4.368, 4.391, 1.466], [4.132, 4.051, 8.473], [3.041, 5.168, 6.124], [6.626, 7.464, 1.33], [9.799, 4.242, 0.675], [4.045, 10.126, 5.496], [4.507, 0.224, 2.635], [1.608, 6.756, 1.22], [7.968, 6.912, 9.511], [2.937, 6.138, 9.62], [0.618, 4.949, 5.315], [0.197, 1.929, 0.015], [3.535, 1.663, 9.82], [2.222, 0.518, 1.297], [4.187, 2.723, 3.751], [2.713, 4.803, 3.597], [0.481, 6.633, 9.5], [6.265, 0.237, 6.646]], "Si": [[9.253, 2.01, 7.398], [3.137, 6.723, 6.576], [8.06, 6.746, 7.832], [5.077, 9.821, 9.716], [4.645, 0.126, 6.88], [2.093, 4.405, 5.091], [9.924, 5.827, 5.625], [4.268, 5.621, 8.91], [7.573, 4.122, 6.69], [2.66, 0.414, 10.354], [9.152, 8.217, 3.935], [4.237, 4.295, 3.076], [0.495, 3.374, 0.722], [6.584, 7.127, 10.382], [0.416, 10.482, 8.142], [10.067, 0.309, 5.397], [1.618, 6.001, 10.518], [6.591, 8.38, 2.731], [6.505, 1.835, 10.617], [8.783, 10.043, 1.725], [5.751, 3.045, 4.413], [1.196, 2.225, 6.731], [3.415, 2.582, 8.416], [3.835, 8.918, 4.342], [3.347, 10.015, 1.842], [8.382, 3.577, 1.115], [6.094, 0.628, 2.645], [9.476, 1.165, 10.279], [10.014, 2.076, 2.93], [5.714, 4.494, 0.468], [0.325, 7.29, 8.039], [7.043, 1.328, 5.686]]}}, "structure_relaxed_by_dft": {"cubic_cell_side_angstrom": 10.636, "positions_angstrom": {"Ca": [[1.444, 7.129, 3.246], [7.722, 5.519, 3.387], [2.415, 1.263, 3.641], [7.817, 9.742, 8.289]], "N": [[8.627, 0.972, 6.112], [9.664, 0.833, 8.583], [3.793, 9.79, 0.155], [7.087, 9.957, 2.171], [7.535, 7.782, 3.913], [2.597, 9.265, 3.182], [8.176, 2.169, 0.056], [5.652, 4.637, 3.879], [9.699, 6.395, 7.242], [5.504, 5.844, 10.037], [1.8, 2.692, 8.124], [10.0, 6.823, 4.318], [6.454, 1.431, 4.062], [6.495, 2.962, 5.95], [0.746, 0.446, 6.54], [7.155, 4.637, 1.248]], "O": [[4.41, 9.835, 8.172], [9.464, 0.747, 2.216], [9.08, 10.227, 0.107], [8.583, 4.706, 5.53], [7.07, 5.43, 7.473], [8.788, 3.133, 2.737], [10.341, 2.873, 6.641], [5.756, 3.172, 10.088], [1.556, 10.504, 9.275], [5.076, 8.45, 3.397], [0.716, 2.8, 2.305], [6.149, 0.46, 9.722], [9.716, 9.499, 4.818], [10.594, 1.41, 4.288], [1.706, 7.221, 7.161], [7.549, 8.053, 7.14], [1.623, 4.325, 0.117], [4.118, 1.626, 7.217], [4.367, 6.672, 7.599], [10.519, 8.886, 8.098], [6.042, 1.741, 1.47], [6.089, 8.571, 9.721], [3.347, 7.595, 5.205], [2.015, 2.764, 5.342], [8.156, 3.107, 7.859], [9.544, 8.75, 2.38], [4.359, 4.38, 1.441], [4.129, 4.066, 8.443], [3.034, 5.156, 6.106], [6.609, 7.438, 1.34], [9.799, 4.234, 0.673], [3.986, 10.133, 5.466], [4.486, 0.211, 2.624], [1.644, 6.738, 1.231], [7.968, 6.917, 9.492], [2.937, 6.156, 9.581], [0.61, 4.912, 5.297], [0.217, 1.916, 0.021], [3.517, 1.68, 9.807], [2.195, 0.519, 1.303], [4.172, 2.708, 3.72], [2.704, 4.794, 3.579], [0.477, 6.615, 9.5], [6.229, 0.222, 6.615]], "Si": [[9.22, 2.004, 7.386], [3.13, 6.71, 6.561], [8.045, 6.72, 7.816], [5.056, 9.801, 9.679], [4.609, 0.134, 6.857], [2.09, 4.387, 5.073], [9.89, 5.787, 5.621], [4.272, 5.632, 8.879], [7.522, 4.105, 6.691], [2.643, 0.428, 10.335], [9.13, 8.19, 3.947], [4.225, 4.287, 3.053], [0.524, 3.364, 0.722], [6.58, 7.121, 10.362], [0.413, 10.441, 8.128], [10.053, 0.3, 5.4], [1.634, 5.989, 10.495], [6.572, 8.362, 2.735], [6.495, 1.838, 10.566], [8.77, 10.007, 1.726], [5.729, 3.041, 4.404], [1.195, 2.221, 6.723], [3.396, 2.602, 8.402], [3.809, 8.901, 4.325], [3.323, 9.978, 1.828], [8.375, 3.578, 1.106], [6.069, 0.628, 2.62], [9.464, 1.155, 10.257], [10.002, 2.071, 2.931], [5.71, 4.494, 0.453], [0.321, 7.256, 8.031], [7.02, 1.313, 5.665]]}}, "run_times": ["melt and quench on the learned potential PET-MAD-S 1.6 (with VASP's single points, to correct its pressure), 6 runs (96 to 104 atoms): 7,236 to 8,113 s each on 4 vCPUs (AMD EPYC, Intel Xeon).", "r²SCAN+rVV10 relaxation in VASP, 6 runs (96 to 104 atoms): 320 to 1,193 s each on 16 vCPUs (AMD EPYC).", "r²SCAN response to a field in VASP, 4 runs (96 to 104 atoms): 789 to 2,522 s each on 16 vCPUs (AMD EPYC, Intel Xeon).", "r²SCAN+rVV10 force constants in VASP, 4 runs (96 to 104 atoms): 401 to 756 s each on 16 vCPUs (AMD EPYC, Intel Xeon).", "r²SCAN+rVV10 elastic constants in VASP, 6 runs (96 to 104 atoms): 654 to 1,372 s each on 16 vCPUs (AMD EPYC, Intel Xeon).", "HSE06 levels in VASP, 4 runs (96 to 104 atoms): 155 to 195 s each on 16 vCPUs (AMD EPYC).", "r²SCAN optical spectrum in VASP, 4 runs (96 to 104 atoms): 315 to 779 s each on 16 vCPUs (AMD EPYC, Intel Xeon).", "r²SCAN response to a field in VASP (again, by damped steps, as the Born charges had missed their sum rule) (104 atoms): 3,245 s on 16 vCPUs (AMD EPYC)."]}